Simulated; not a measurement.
{"formula": "Bi2MnTe4", "space_group": "R-3m", "property": "the elastic constants, and the bulk, shear and Young's moduli", "method": {"name": "small strains, starting from the crystal as relaxed in PBEsol", "program": "our DFT code", "run_in": "PBEsol", "as_run": ["Our DFT code strained the relaxed crystal, in PBEsol."], "in_general": "The cell is strained slightly along each independent direction, its atoms are relaxed, and the elastic constants are read from the stresses, in the ground state's own method and magnetic order. The moduli are Hill's means for a dense polycrystal at 0 K. They say how a perfect crystal gives at first, and nothing of when it yields or breaks. Our DFT code, VASP or ABINIT gives the forces and stresses, and our own scripts fit the constants to them. Outside our DFT code they also relax the atoms, and they correct VASP's stress for its cutoff."}, "notes": ["Our DFT code strained the relaxed crystal, in PBEsol."], "structure": {"cell": {"a": 4.272, "c": 40.385}, "sites": [["Bi", "6c", 0, 0, 0.4225], ["Mn", "3a", 0, 0, 0], ["Te", "6c", 0, 0, 0.1328], ["Te", "6c", 0, 0, 0.297]], "relaxed_in": "PBEsol", "starting_structure": "a measured one from the Crystallography Open Database"}, "values": {"bulk_modulus_in_GPa": 35, "shear_modulus_in_GPa": 21, "Young's_modulus_in_GPa": 52}, "notes_on_the_results": {"notes": ["Elastic constants in GPa (atoms relaxed under strains of about 1%, x along a and y in the plane of a and b, averaged over magnetic domains): C₁₁ = 69.6, C₁₂ = 22.5, C₁₃ = 24.3, C₃₃ = 43.1, C₄₄ = 26.2, C₁₄ = 10.1.", "A polycrystal, by Hill's mean: bulk modulus 35.2 GPa, shear modulus 20.5 GPa, Young's modulus 51.5 GPa, Poisson's ratio 0.26."]}, "run_times": {"this_calculation": ["Our DFT code, PBEsol relaxation in a fixed cell for the elastic constants, 5 runs (14 atoms, 726 k-points, spin-polarised): from 2.0 min (3 steps) to 3.9 min (5 steps) on 16 vCPUs (AMD EPYC), summing to 17 min.", "Our DFT code, PBEsol relaxation in a fixed cell for the elastic constants, 4 runs (14 atoms, 726 k-points, spin-polarised): from 3.5 min (5 steps) to 3.9 min (6 steps) on 32 vCPUs (AMD EPYC), summing to 15 min.", "Our DFT code, PBEsol single point for the elastic constants (14 atoms, 726 k-points, spin-polarised): 67 s on 16 vCPUs (AMD EPYC).", "Together these used 13 vCPU-hours."]}}